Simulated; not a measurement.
{"formula": "CoI2", "space_group": "P-3m1", "property": "band gap and magnetic moments under pressure", "method": {"name": "r²SCAN+U+rVV10 (U = 2.3 eV on Co), from cells of slightly less and more volume with the shape and atoms relaxed, at 0 K", "program": "dft", "known_error": "In our tests of r²SCAN on nine mostly stiff crystals without moments, the gap's dE/d ln V was on average 1.0 eV from the measured one and its dE/dP 7 meV per GPa, though a soft crystal's error per GPa can be many times that, and those tests say nothing of a magnet's slopes."}, "notes": ["Its molecules, chains or layers are only weakly bound to one another, so the modulus, and any slope per GPa, is rough.", "The slopes leave out spin–orbit coupling, which can change them.", "The remaining notes are on the crystal's structure and ground state.", "In our tests on five chlorides and bromides, the gap in r²SCAN with a U was up to 1.5 eV too narrow.", "With spin–orbit coupling a gap in r²SCAN+U+rVV10 is usually too narrow, so it needn't be nearer the real one than the gap without.", "r²SCAN+U+rVV10 can choose the wrong magnetic order, or give one to a crystal that really has none."], "caution": "Some of these results are doubtful; see the notes after them.", "structure": {"cell": {"a": 4.039, "c": 6.642}, "sites": [["Co", "1a", 0, 0, 0], ["I", "2d", "1/3", "2/3", 0.2357]], "relaxed_in": "r²SCAN+U+rVV10 (U = 2.3 eV on Co)", "starting_structure": "a calculated one from the Materials Project"}, "values": {"gap_slope_with_pressure_meV_per_GPa": -49.5, "gap_slope_with_log_volume_eV": 0.95, "least_direct_gap_slope_with_log_volume_eV": 0.99, "log_moment_slope_with_log_volume": 0.06, "hydrostatic_bulk_modulus_GPa": 19.2}, "measured": ["Measured: pressure slope of the gap -82 meV/GPa (single crystal, 298 K, charge-transfer gap, linear fit under pressure, near-IR absorption edge)."], "ground_state": {"method": "r²SCAN+U+rVV10", "program": "dft", "energy_above_hull_meV_per_atom": 0, "band_gap_eV": 2.0, "band_gap_with_spin_orbit_eV": 1.68, "magnetic_order": "antiferromagnetic"}, "notes_on_the_results": {"notes": ["With 2% less and more volume (steps of 0.02 in ln V), and the shape and atoms relaxed, in the same magnetic order, the pressure changes by +0.42 and −0.35 GPa, which is a bulk modulus of 19.2 GPa. Each 1% of volume changes a by 0.16% and c by 0.68%.", "The r²SCAN+U+rVV10 gap changes by −19 meV when squeezed and by +19 meV when stretched, so dE/d ln V is 0.95 eV and dE/dP is −49.5 meV per GPa.", "The least direct gap changes by −20 meV when squeezed and by +20 meV when stretched, so its dE/d ln V is 0.99 eV and its dE/dP is −51.8 meV per GPa.", "The integral of the spin density's size, which is 1.01 μB per atom, changes by −0.13% when squeezed and by +0.12% when stretched, so d ln m/d ln V is 0.06.", "A slope of under 1 eV in the volume is within the method's error, so even its sign is unsure."]}, "run_times": {"this_property": ["r²SCAN+U+rVV10 relaxation in a fixed cell, 5 runs (6 atoms, 225 k-points, spin-polarised): from 8 s (1 step) to 12 s (3 steps) on 16 vCPUs (AMD EPYC), summing to 51 s.", "r²SCAN+U+rVV10 single point with band energies, 3 runs (6 atoms, 225 k-points, bands at 36 k-points, spin-polarised): 9 to 10 s each on 16 vCPUs (AMD EPYC), summing to 29 s.", "Together these used 21 vCPU-minutes."]}}